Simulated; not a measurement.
{"formula": "AlSb", "space_group": "F-43m", "property": "a dopant's or impurity's charge states, levels and formation energy", "of": {"defect": "B on Al's site"}, "series": ["Guests on Al's site in AlSb (F-43m)", "B on Al's site in different crystals"], "results": {"r²SCAN+rVV10": {"method": {"name": "r²SCAN+rVV10 supercell at one k-point, searched from several starting structures in PBEsol, corrected for its size, and set against HSE06's band edges, with the energies of the states that are stable or nearly so from a larger supercell of 128 atoms at four k-points", "program": "VASP 6.6.1 for the supercells and the alignment of the band edges, and our DFT code for the host's permittivities, gap in HSE06 and competing phases, with our own scripts for the search, the relaxations and the size correction", "known_error": "As it's run here, against 16 measured levels of s and p elements on a site (12 in Si or Ge), this method was 0.09 eV off on average, or 7% of the gap (34% at worst), where guessing mid-gap is 31% off. That passed our mark. It gave no value for 2 more. The tests of the method as it's run here weren't blind: the calculation, and our rules for which values count, were refined after results on those cases had been seen, though nothing was fitted to them. Formation energies were checked only for 8 interstitial 3d metals in Si, and were 0.43 eV (16%) from measured ones on average, and mostly too low.", "formation_energies": "They are VASP's, all raised by 0.04 eV, which is our DFT code's difference from it on single points at a charge of 0, each with its own elements. That is because VASP's PAW files here are lighter."}, "values": {"host_band_gap_in_HSE06_eV": 1.76, "stable_charges": [0], "transition_levels": [], "formation_energy_with_fermi_level_at_valence_band_top_eV": {"0": 1.61, "-1": 3.44, "-2": 5.5}, "formation_energy_with_fermi_level_in_mid_gap_eV": 1.61, "growth_for_these_energies": {"favours_the_defect": "most", "chemical_potentials_from_elements_at_0_K_eV": {"B": 0.0, "Al": -0.48}, "in_equilibrium_with": ["elemental Sb", "solid B₆Sb (structure by analogy)"]}}, "bader_charges": {"method": "Bader's partition of r²SCAN+rVV10's density in our DFT code, on VASP's structures and spins, in units of e. They are usually much smaller than formal charges.", "by_the_cell's_charge": {"0": {"guest": -0.28, "atom_that_it_replaces": 1.84, "nearest_neighbours": [{"element": "Sb", "count": 4, "mean_charge": -1.23, "in_the_perfect_crystal": -1.84}]}}}, "second_code": {"method": "Our DFT code repeated the stable states in r²SCAN+rVV10 as single points on VASP's structures and spins, with its own PAW files and its own energies of the elements. It then searched each for a lower electronic state, with the spin free and the atoms held. The structures, the band edges, any change in a larger supercell and any hydrogen-like estimate are taken from the first calculation, so those aren't checked.", "formation_energy_from_the_elements_in_mid_gap": {"VASP_eV": 2.04, "dft_eV": 2.08, "difference_as_percent": 2.2}, "search_by_charge": {"0": "It found no state more than 0.05 eV lower."}}}, "HSE06": {"method": {"name": "HSE06 supercell at one k-point, with the atoms relaxed from where r²SCAN+rVV10 left them after a search in PBEsol, and corrected for its size, with r²SCAN+rVV10's changes of energy in a larger supercell of 128 atoms at four k-points", "program": "Our DFT code, after the semilocal runs in VASP 6.6.1, with our own scripts for the search, the relaxations and the size correction", "known_error": "As it's run here, against 18 measured levels of s and p elements on a site (13 in Si or Ge), this method was 0.08 eV off on average, or 9% of the gap (36% at worst), and mostly too high, where guessing mid-gap is 32% off. That passed our mark. The tests of the method as it's run here weren't blind: the calculation, and our rules for which values count, were refined after results on those cases had been seen, though nothing was fitted to them."}, "values": {"host_band_gap_eV": 1.76, "stable_charges": [0], "transition_levels": []}}, "DD-RSH-CAM": {"method": {"name": "DD-RSH-CAM supercell at one k-point, with the atoms relaxed from where r²SCAN+rVV10 left them after a search in PBEsol, and corrected for its size, with r²SCAN+rVV10's changes of energy in a larger supercell of 128 atoms at four k-points", "program": "Our DFT code, after the semilocal runs in VASP 6.6.1, with our own scripts for the search, the relaxations and the size correction", "known_error": "As it's run here, against 16 measured levels of s and p elements on a site (13 in Si or Ge), this method was 0.10 eV off on average, or 10% of the gap (42% at worst), and mostly too high, where guessing mid-gap is 31% off. That passed our mark. It gave no value for 2 more. The tests of the method as it's run here weren't blind: the calculation, and our rules for which values count, were refined after results on those cases had been seen, though nothing was fitted to them."}, "values": {"host_band_gap_eV": 1.79, "stable_charges": [0], "transition_levels": []}}}, "agreement": "The functionals r²SCAN+rVV10, HSE06 and DD-RSH-CAM agree that this defect stays neutral, with no donor or acceptor level. These results aren't independent: the hybrids start from r²SCAN+rVV10's structures and spins, or from each other's, and try no other charge, and r²SCAN+rVV10 takes HSE06's band edges.", "formation_energy_from_the_elements_in_mid_gap": {"about": "The guest comes from its element at 0 K, and any atom that it replaces returns to its own, so no compound limits their chemical potentials. The Fermi level is in the middle of HSE06's gap, and each method has its own lowest charge there. The elements have r²SCAN's structures and magnetic orders in each method, but for weak moments and moves worth under 0.05 eV, and any change that r²SCAN found in a larger supercell is added in each. Unless it's noted otherwise, the r²SCAN and rev-vdW-DF2 values are VASP's, shifted by our DFT code's difference from it on single points in r²SCAN. The HSE06 value comes from the same code and supercells as its levels, with no dispersion forces. The rev-vdW-DF2 value comes from single points in VASP on r²SCAN's structures and spins, at each charge within 0.5 eV of the lowest in r²SCAN. HSE06's and rev-vdW-DF2's formation energies haven't been checked against measurements.", "r²SCAN+rVV10": {"program": "VASP, shifted towards our DFT code", "charge": 0, "energy_eV": 2.08}, "HSE06": {"program": "our DFT code", "charge": 0, "energy_eV": 2.16, "by_charge_with_fermi_level_at_valence_band_top_eV": {"0": 2.16}}, "rev-vdW-DF2": {"program": "VASP, shifted towards our DFT code", "charge": 0, "energy_eV": 1.85}, "agreement": {"on_the_sign": "they agree", "spread_eV": 0.31, "spread_as_percent_of_the_mean_size": 15}}, "explaining_quantities": {"about": "These are for the first supercell, and the charges that came out stable, except those whose energy is only an estimate. Each functional relaxes from the last one's structure, and stops once it's predicted to gain under 8 meV more (16 in r²SCAN, after its first step), so distances may be a few hundredths of an Å off its own minimum, or still the last one's. One k-point can split bonds that should be equal, by as much as 6% for a soft centre in a narrow gap, and so a splitting of that size doesn't show a real distortion. A guest's move off its site may be false too. Orbitals are Kohn–Sham ones at the supercell's one k-point, which misses the band edges, and count from that functional's own valence-band top with no correction for the cell's charge, so they aren't transition levels. The nearest atoms needn't all be bonded.", "host_band_edges_on_r²SCAN+rVV10's_structure_with_the_mean_potentials_aligned": {"r²SCAN+rVV10": {"valence_band_top_eV": 0.0, "conduction_band_bottom_eV": 1.42}, "HSE06": {"valence_band_top_eV": -0.26, "conduction_band_bottom_eV": 1.49}}, "host_static_permittivity_in_r²SCAN_principal_values": [11.5, 11.5, 11.5], "r²SCAN+rVV10": {"moments_and_shares": "within VASP's atomic spheres", "nearest_atoms_of_the_replaced_atom_Å": {"Sb": [2.67, 2.67, 2.67, 2.67]}, "by_charge": {"0": {"no_atom_moved_in_this_functional": true, "nearest_atoms_Å": {"Sb": [2.37, 2.37, 2.38, 2.38]}, "guest_off_its_site_Å": 0.04, "largest_move_of_a_host_atom_Å": 0.31, "the_cell's_moment_μB": 0, "highest_filled_orbital": {"eV": -0.08, "percent_on_the_guest": 1}, "lowest_empty_orbital": {"eV": 1.51, "percent_on_the_guest": 28}}}}, "HSE06": {"moments_and_shares": "Hirshfeld's and Voronoi's, in our DFT code", "nearest_atoms_of_the_replaced_atom_Å": {"Sb": [2.67, 2.67, 2.67, 2.67]}, "by_charge": {"0": {"no_atom_moved_in_this_functional": true, "nearest_atoms_Å": {"Sb": [2.37, 2.37, 2.38, 2.38]}, "guest_off_its_site_Å": 0.04, "largest_move_of_a_host_atom_Å": 0.31, "the_cell's_moment_μB": 0, "highest_filled_orbital": {"eV": -0.13, "percent_on_the_guest": 1}, "lowest_empty_orbital": {"eV": 1.91, "percent_on_the_guest": 13}}}}, "DD-RSH-CAM": {"moments_and_shares": "Hirshfeld's and Voronoi's, in our DFT code", "nearest_atoms_of_the_replaced_atom_Å": {"Sb": [2.67, 2.67, 2.67, 2.67]}, "by_charge": {"0": {"no_atom_moved_in_this_functional": true, "nearest_atoms_Å": {"Sb": [2.37, 2.37, 2.38, 2.38]}, "guest_off_its_site_Å": 0.04, "largest_move_of_a_host_atom_Å": 0.31, "the_cell's_moment_μB": 0, "highest_filled_orbital": {"eV": -0.13, "percent_on_the_guest": 1}, "lowest_empty_orbital": {"eV": 1.94, "percent_on_the_guest": 13}}}}}, "structure": {"host": {"relaxed_in": "r²SCAN+rVV10", "relaxed_by": "our DFT code", "cell": {"a": 6.158}, "sites": [["Al", "4a", 0, 0, 0], ["Sb", "4c", 0.25, 0.25, 0.25]], "starting_structure": "a measured one from the Crystallography Open Database"}, "defect_in_r²SCAN+rVV10": {"supercell_vectors_Å": [[9.237, 0.0, -9.237], [0.0, 9.237, -9.237], [9.237, 9.237, 0.0]], "the_16_nearest_atoms_from_the_guest_by_charge_Å": {"0": [["Sb", -1.38, -1.34, 1.39], ["Sb", 1.39, -1.34, -1.38], ["Sb", 1.36, 1.4, 1.36], ["Sb", -1.36, 1.41, -1.36], ["Al", 0.01, -3.0, -3.03], ["Al", -3.03, -3.0, 0.01], ["Al", 0.0, -3.0, 3.05], ["Al", 3.05, -3.0, 0.0], ["Al", -3.03, 0.04, -3.03], ["Al", 3.04, 0.04, 3.04], ["Al", 3.04, 0.04, -3.03], ["Al", -3.03, 0.04, 3.04], ["Al", 0.01, 3.06, -3.02], ["Al", -3.02, 3.06, 0.01], ["Al", 3.03, 3.06, 0.0], ["Al", 0.0, 3.06, 3.03]]}}}, "notes": {"on all the methods": ["Charges from +2 to −2 were calculated, in a supercell of 54 atoms whose images lie 13.1 Å apart. There, at one mean-value k-point, away from Γ, VASP relaxed 39 defect structures with PBEsol, and then, with r²SCAN+rVV10, the best at each charge that the defect held. A relaxation stops, often at its first step in the second functional, once it is predicted to gain under 4 meV more in the first or 8 meV in the second (16 after its first step), and that gain is counted. One that runs out of steps may have up to 50 meV left. The size correction (after Kumagai and Oba) uses a static permittivity of 11.5. Of the structures in PBEsol, 20 began from random distortions, at charges of 0, −1 and −2. Where PBEsol left other forms near the best there, the lowest few were relaxed in r²SCAN+rVV10 too. Last, three in PBEsol began from the best structure of a nearby charge. That stage found no clearly lower state that is counted.", "At a charge of 0, it has 4 Sb at 2.38 Å, where Al had 4 Sb at 2.67 Å.", "An electron that might trap itself beside it wasn't sought.", "Only the nearest neighbours are listed, so longer bonds may be left out.", "Every value leaves out spin–orbit coupling, which in r²SCAN+rVV10 narrows the host's gap by 0.21 eV (14%).", "The host was relaxed with its symmetry kept. On a coarser k-mesh that both codes took, VASP's gap with the supercell's PAW files differs from our DFT code's in HSE06 by +0.052 eV (+3.0%), and in DD-RSH-CAM by +0.204 eV (+11.4%). The conduction-band bottom is set by our DFT code's gap, so depths below it from VASP's cells would change by as much against VASP's own.", "DD-RSH-CAM's share of exact exchange comes from the electronic permittivity in r²SCAN, and wasn't made self-consistent. Fitted to the screening in the random-phase approximation on r²SCAN's bands, its inverse range is 1.14 Å⁻¹.", "The search can still miss a lower structure. In 91 settled defects of a random sample, twelve further random starting structures at each charge that they held lowered the least energy at some Fermi level by over 0.1 eV in 11, in r²SCAN's first supercell. The median of those falls was 0.4 eV (17% of the gap), and the largest 1.9 eV. Counting unstable charges too, 27 of 424 states fell by over 0.1 eV. This record's values include no such further random structures.", "To scale any error here, 0.1 eV is 5.7% of this crystal's gap in HSE06. The tests and other runs of ours that the methods' notes cite mostly used earlier builds of the programs."], "on r²SCAN+rVV10": ["Aligned by the mean electrostatic potential, HSE06's valence-band top lies 0.26 eV below r²SCAN+rVV10's, and its conduction-band bottom 0.07 eV above r²SCAN+rVV10's, whose gap is 1.42 eV with the supercell's settings. Unless it is said below, a deep level stays put while those edges move, so its depth changes by that edge's shift.", "With r²SCAN+rVV10, VASP also relaxed the states that are stable or nearly so in a larger supercell, of 128 atoms whose images lie 17.4 Å apart, and corrected them likewise. That changed their energies by −0.11 eV at 0. In that cell they and the perfect crystal were last relaxed with four k-points in place of one, which by itself changed their energies by up to 0.01 eV. One more state was run in that cell, but at a charge of −1, a carrier that was held in the first cell didn't stay localised there by our test, which can be too strict, so its energy is less sure. The results include those changes, while the structures are the first cell's. Any other charge takes the change of the nearest one that was repeated. Counting from the valence-band top, the first cell alone gave no level in the gap. A still larger cell might move the formation energy by up to as much again, either way.", "The defect is neutral at every Fermi level, with no level in the gap. No negative state was found to be stable in the gap (though the crossing (0/−1) lies only 0.07 eV inside the conduction band).", "At a charge of −2 it or the atoms near it can rearrange, but the best such structure that was found misses being stable by 0.39 eV where it comes nearest: it has 1 Al at 2.15 Å and 3 Sb at 2.35 Å, where Al had 4 Sb at 2.67 Å (of which 1 Sb is now 3.94 Å away), and lies 1.4 Å off the site, and one Al atom has moved 1.1 Å towards the defect's site.", "The chemical potentials rest on energies at 0 K in r²SCAN+rVV10, by our DFT code, of the elements, the host and any competing phases, each relaxed within its symmetry and searched for lower magnetic states in small cells. Those phases were picked from lists of known and predicted crystals by earlier calculations and learned potentials' estimates, so one may have been missed. Unmeasured cells that seem to be only the host with a little of the guest weren't counted.", "The potentials depend on a compound of which our lists have no measured structure. If it isn't really so stable, the defect would usually cost less."], "on HSE06": ["Our DFT code then relaxed the perfect cell and three of the defect's structures in HSE06, on the same lattice but without dispersion forces. The perfect cell's atoms hardly moved. The valence-band top is the perfect cell's highest level, moved by HSE06's step from its k-point to the true top, and the gap of 1.8 eV is HSE06's by our DFT code.", "At each structure's end our DFT code searched for a lower electronic state, with the net spin free. The atoms were held in that search, so it can miss a state that is lower only once they have moved. For the states that count it found none more than 0.03 eV lower.", "With r²SCAN+rVV10, VASP also relaxed the states that are stable or nearly so in a larger supercell, of 128 atoms whose images lie 17.4 Å apart, and corrected them likewise. That changed their energies by −0.11 eV at 0. In that cell they and the perfect crystal were last relaxed with four k-points in place of one, which by itself changed their energies by up to 0.01 eV. One more state was run in that cell, but at a charge of −1, a carrier that was held in the first cell didn't stay localised there by our test, which can be too strict, so its energy is less sure. HSE06 wasn't run in that cell, and its energies at those charges are given the same changes. Any other charge takes the change of the nearest one that was repeated.", "The defect is neutral at every Fermi level, with no level found in the gap. No positive state was found to be stable in the gap. No negative state was found to be stable in the gap (though the crossing (0/−1) lies only 0.10 eV inside the conduction band).", "Counting from the valence-band top, the study from r²SCAN+rVV10's energies, in the same gap, has no level in the gap.", "At a charge of −2 it can rearrange, but the best such structure that was found misses being stable by 0.39 eV where it comes nearest: it has 1 Al at 2.15 Å and 3 Sb at 2.35 Å, where Al had 4 Sb at 2.67 Å (of which 1 Sb is now 3.89 Å away), and lies 1.4 Å off the site, and one Al atom has moved 1.1 Å towards the defect's site.", "The defect's own relaxation in HSE06 gained 0.00 eV at 0, 0.00 eV at −1 and 0.02 eV at −2."], "on DD-RSH-CAM": ["Our DFT code then relaxed the perfect cell and three of the defect's structures in DD-RSH-CAM, on the same lattice but without dispersion forces. The perfect cell's atoms hardly moved. The valence-band top is the perfect cell's highest level, moved by DD-RSH-CAM's step from its k-point to the true top, and the gap of 1.8 eV is DD-RSH-CAM's by our DFT code. DD-RSH-CAM's share of exact exchange falls from 100% at short range to 10% at long range, which is the inverse of the crystal's electronic permittivity, and is half way between at 0.4 Å.", "At each structure's end our DFT code searched for a lower electronic state, with the net spin free. The atoms were held in that search, so it can miss a state that is lower only once they have moved. For the states that count it found none more than 0.03 eV lower.", "With r²SCAN+rVV10, VASP also relaxed the states that are stable or nearly so in a larger supercell, of 128 atoms whose images lie 17.4 Å apart, and corrected them likewise. That changed their energies by −0.11 eV at 0. In that cell they and the perfect crystal were last relaxed with four k-points in place of one, which by itself changed their energies by up to 0.01 eV. One more state was run in that cell, but at a charge of −1, a carrier that was held in the first cell didn't stay localised there by our test, which can be too strict, so its energy is less sure. DD-RSH-CAM wasn't run in that cell, and its energies at those charges are given the same changes. Any other charge takes the change of the nearest one that was repeated.", "The defect is neutral at every Fermi level, with no level found in the gap. No positive state was found to be stable in the gap. No negative state was found to be stable in the gap (though the crossing (0/−1) lies only 0.03 eV inside the conduction band).", "Counting from the valence-band top, the study from r²SCAN+rVV10's energies, in HSE06's gap of 1.8 eV, has no level in the gap.", "At a charge of −2 it can rearrange, but the best such structure that was found misses being stable by 0.34 eV where it comes nearest: it has 1 Al at 2.15 Å and 3 Sb at 2.35 Å, where Al had 4 Sb at 2.67 Å (of which 1 Sb is now 3.89 Å away), and lies 1.4 Å off the site, and one Al atom has moved 1.1 Å towards the defect's site.", "The defect's own relaxation in DD-RSH-CAM gained 0.00 eV at 0, 0.00 eV at −1 and 0.01 eV at −2."]}, "run_times": ["HSE06 single point, with a search for lower states, in our DFT code (54 atoms): 125 s on 8 vCPUs (AMD EPYC).", "HSE06 relaxation, with a search for lower states, in our DFT code (54 atoms): 87 s on 8 vCPUs (AMD EPYC).", "HSE06 band edges of the host in our DFT code (2 atoms): 5 s on 16 vCPUs (AMD EPYC).", "HSE06 relaxation, with a search for lower states, in our DFT code, 3 runs (54 atoms): 13 to 25 s each on one H200.", "DD-RSH-CAM single point, with a search for lower states, in our DFT code (54 atoms): 146 s on 8 vCPUs (AMD EPYC).", "DD-RSH-CAM relaxation, with a search for lower states, in our DFT code (54 atoms): 109 s on 8 vCPUs (AMD EPYC).", "DD-RSH-CAM band edges of the host in our DFT code (2 atoms): 6 s on 16 vCPUs (AMD EPYC).", "DD-RSH-CAM relaxation, with a search for lower states, in our DFT code, 3 runs (54 atoms): 19 to 29 s each on one H200.", "HSE06 single point of a reference in our DFT code, 2 runs (1 to 12 atoms): 11 to 18 s each on 8 vCPUs (AMD EPYC).", "r²SCAN+rVV10 single point, with a search for lower states, in our DFT code, 2 runs (54 atoms): 42 to 56 s each on 8 vCPUs (Intel Xeon).", "r²SCAN+rVV10 single point of a reference in our DFT code, 2 runs (1 to 12 atoms): 4 to 5 s each on 8 vCPUs (Intel Xeon)."]}